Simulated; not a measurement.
{"step": "SiI3* → SiI2* + I*", "face": "CoSi₂(110)", "about": "Part of a network of reactions for the thermal atomic layer deposition of CoSi2 on itself. The slab was cut from the crystal at rev-vdW-DF2's lattice (a = 5.349 Å), and is 7.6 Å thick, with its lowest 60% of atoms held and Co and Si outermost. In rev-vdW-DF2 its surface energy is 16% above that of the lowest face that was tried, (111), at chemical potentials midway between those of the film's equilibria with its two neighbouring solids. In rev-vdW-DF2's tests of this slab with Cl, CO and an adatom, a finer k-mesh than the energies' moved an energy of adsorption by up to 0.03 eV (1.8%), a wider cell (where the site was the same) by 0.02 eV (1.3%), and more held layers by 0.03 eV (1.8%), where the percentages are of those energies' mean size.", "method": "Plane-wave PAW DFT in our DFT code. rev-vdW-DF2 made the structures and vibrations, from starts that learned potentials proposed, and r²SCAN+rVV10, optB88-vdW and RPBE are single points on those structures. optB88-vdW is close kin to rev-vdW-DF2, so their agreement shows little, and RPBE has no dispersion, so it binds large fragments too weakly. A star marks what is adsorbed. Each fragment is alone in its cell on a clean face, where a film that grows is crowded and rough. Energies are electronic, with no zero-point energy unless they say so. The slab is Co30Si60, with its lowest 54 atoms held, in a cell of 1.21 nm² by 25 Å, with a dipole correction. Its k-mesh is 2×2 shifted for structures and 3×3 shifted for energies, which are extrapolated from a Gaussian smearing of 0.2 eV. Each energy had a search for lower electronic states. rev-vdW-DF2's also tested for a magnet, and the other methods have spin only where it found one. Wavenumbers are with the slab held still, so by the reduced mass the stretch of a bond to one of its atoms is too low, by up to about half where that atom is much the lighter. Reactants and products are each at their lowest found, and apart, from runs that aren't among those timed here. Atoms count as bonded within 1.22 times the sum of their covalent radii plus 0.1 Å, and hollows of different stacking aren't told apart.", "search": "The learned potential PET-MAD began 18 scans and 40 guesses with the bonds half made, and refined the lowest, which it also tried at 24 other places. Another learned potential climbed from 32 copies of the lowest tops. DFT tried 4 of the lowest paths, and a lower one may exist. Moves between sites and conformers are taken to be faster than the step. One calculator jumped between all these structures, which is the likely cause of any warning on its trajectory's energy.", "known_errors": ["Against 15 barriers of small molecules on Ru, Rh, Ir and NiAl, derived from measurements (three are those of functionals that match molecular beams, one of them RPBE), the mean absolute error was 0.41 eV (46% of the mean size) in rev-vdW-DF2, 0.50 (55%) in r²SCAN+rVV10, 0.35 (39%) in optB88-vdW and 0.16 (18%) in RPBE. On average rev-vdW-DF2 put the 7 from the gas 0.56 eV (77%) too low, the 5 splittings on the surface 0.29 eV (31%) too low and the 3 recombinations 0.28 eV (22%) too high. In rev-vdW-DF2, 29 differences between them of over 0.2 eV (0.87 on average) were 58% off, and 86% had the right sign. So rev-vdW-DF2 missed our pass mark (0.2 eV and 25%, with differences under 50% off and 85% right in sign). RPBE met it. Trends between faces are barely tested. No measured case had a halogen, a precursor or a large ligand, or was on Mo or a silicide.", "A random 162 steps were searched again on PET-MAD alone, about three times as hard and from another seed. In rev-vdW-DF2 its top was over 0.1 eV lower (about 14% of a typical barrier) in 24, and that much higher in 11. Only 10 of the lower ones were converged saddles that lead to the products, and those were at most 0.5 eV lower.", "As a test of the program alone, VASP made r²SCAN+rVV10 single points on the same structures for 1099 steps of smaller fragments without spin. Its barriers differed from our DFT code's by a mean 0.004 eV (0.6% of their mean size), and by at most 0.03."], "outcome": "On the lowest proposed path DFT found no saddle, and its start relaxed straight to the products. The top is no stationary point: DFT relaxed it with its reacting coordinates held where PET-MAD's path was highest, and with springs on any other bond within the adsorbate that was about to part. Its distances from the slab were held too, as a first relaxation slid away from that point or was otherwise unsound.", "top_above_the_reactants_eV": {"rev-vdW-DF2": 0.07, "r²SCAN+rVV10": -0.02, "optB88-vdW": 0.14, "RPBE": 0.18, "range": "0.20 eV, 195% of their mean size (0.16 eV without RPBE)"}, "reaction_energy_eV": {"rev-vdW-DF2": -0.35, "r²SCAN+rVV10": -0.4, "optB88-vdW": -0.27, "RPBE": -0.22, "range": "0.18 eV, 58% of their mean size (0.13 eV without RPBE)", "signs": "agree"}, "rates": {"about": "By transition-state theory, at kT/h over the highest in free energy of the top and the two sides, with no tunnelling, diffusion or count of equivalent paths. Where two fragments meet, a constant is per site, and is to be multiplied by both coverages. The adsorbate's atoms vibrate harmonically on a rigid slab, with imaginary modes and those under 50 cm⁻¹ raised to that, which understates the entropy of what is loosely bound.", "°C": [200, 300, 400], "forward": {"rev-vdW-DF2_zero_point_change_to_the_top_eV": -0.01, "rev-vdW-DF2_prefactor_over_the_top_at_300_°C_per_s": "1.7e+12", "log10_rate_constant_per_s": {"rev-vdW-DF2": [11.5, 11.6, 11.7], "r²SCAN+rVV10": [12.5, 12.5, 12.5], "optB88-vdW": [10.8, 11.1, 11.2], "RPBE": [10.3, 10.7, 10.9], "range": [2.2, 1.8, 1.6], "range_without_RPBE": [1.7, 1.4, 1.3]}}, "backward": {"rev-vdW-DF2_zero_point_change_to_the_top_eV": 0.0, "rev-vdW-DF2_prefactor_over_the_top_at_300_°C_per_s": "1.1e+12", "log10_rate_constant_per_s": {"rev-vdW-DF2": [7.6, 8.3, 8.9], "r²SCAN+rVV10": [8.1, 8.8, 9.2], "optB88-vdW": [7.7, 8.5, 9.0], "RPBE": [7.8, 8.5, 9.0], "range": [0.5, 0.5, 0.3], "range_without_RPBE": [0.5, 0.5, 0.3]}}}, "in_rev-vdW-DF2": {"apart": {"SiI3*": "I to 1 Co; Si to 1 Co and 1 Si; I to 1 Si", "I*": "I to 1 Co and 1 Si", "SiI2*": "I to 1 Co (×2); Si to 1 Co and 2 Si"}, "along_the_path": {"top": {"eV_against_the_top_on_the_structures_mesh": 0.0, "parting_Si2–I3_Å": 2.82, "bonded": "I to 1 Co and 1 Si (×2); Si to 1 Co and 1 Si"}, "after": {"eV_against_the_top_on_the_structures_mesh": -0.34, "parting_Si2–I3_Å": 4.72, "bonded": "I to 1 Co; Si to 1 Co and 1 Si; I to 1 Co and 1 Si"}}, "at_the_top": {"bonds_to_the_slab_Å": {"I1–Co(s)": [2.61], "I1–Si(s)": [2.93], "Si2–Co(s)": [2.14], "Si2–Si(s)": [2.69], "I3–Co(s)": [2.69], "I3–Si(s)": [3.06]}, "own_bonds_Å": {"I1–Si2": 2.87, "Si2–I3": 2.82, "Si2–I4": 2.5}, "bader_charge_e": -0.1, "bader_charges_e": {"I1": -0.25, "Si2": 0.8, "I3": -0.26, "I4": -0.39}, "work_function_eV": {"clean": 5.09, "with_it": 4.87}, "d_band_centre_of_the_bonded_atoms_when_clean_eV": -1.17, "largest_move_of_a_slab_atom_Å": 0.24, "wavenumbers_cm-1": "10i 25 28 36 64 71 86 89 104 139 217 409", "structure_Å": "I1 0.00 0.00 2.41; Si2 1.00 -2.65 1.97; I3 -1.58 -3.77 2.27; I4 1.76 -3.27 4.26; Co(s) 0.73 0.91 0.08; Si(s) 0.27 -1.26 -0.22; Co(s) 1.98 -2.67 0.07; Co(s) -2.96 -4.43 0.05; Si(s) -2.57 -2.17 -0.14"}}, "notes": ["Another path has a saddle in rev-vdW-DF2, at +0.16 eV from this top."], "run_times": ["a search for a fragment's poses with the learned potential PET-MAD (94 atoms): 699 s on 16 vCPUs (AMD EPYC).", "a search for a step's saddles with the learned potential PET-MAD (94 atoms): 1,224 s on 16 vCPUs (Intel Xeon).", "rev-vdW-DF2 search for a saddle and its ends in our DFT code, with the learned potential PET-MAD choosing the steps, 3 runs (94 atoms): 575 to 3,649 s each on 16 vCPUs (AMD EPYC, Intel Xeon).", "rev-vdW-DF2 relaxation of a slab in our DFT code (90 atoms): 25 s on 16 vCPUs (AMD EPYC).", "rev-vdW-DF2 single point on a slab in our DFT code, with a search for lower electronic states, 3 runs (90 to 94 atoms): 59 to 470 s each on 16 vCPUs (AMD EPYC, Intel Xeon).", "r²SCAN+rVV10 single point on a slab in our DFT code, with a search for lower electronic states, 2 runs (90 to 94 atoms): 132 to 334 s each on 16 vCPUs (AMD EPYC, Intel Xeon).", "optB88-vdW single point on a slab in our DFT code, with a search for lower electronic states, 2 runs (90 to 94 atoms): 77 to 154 s each on 16 vCPUs (Intel Xeon).", "RPBE single point on a slab in our DFT code, with a search for lower electronic states, 2 runs (90 to 94 atoms): 38 to 70 s each on 16 vCPUs (AMD EPYC, Intel Xeon).", "searches for saddles and their ends with a learned potential, and not DFT (94 atoms): 16 s on one shared H100.", "rev-vdW-DF2 relaxation of a held top in our DFT code, with the learned potential PET-MAD choosing the steps (94 atoms): 143 s on 16 vCPUs (Intel Xeon).", "rev-vdW-DF2 force constants of an adsorbate by finite differences in our DFT code (94 atoms): 406 s on 16 vCPUs (Intel Xeon)."]}